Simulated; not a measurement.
{"property": "binding energies and charge levels of a defect pair", "host": "silicon", "formula": "Si", "space_group": "Fd-3m", "defect": "Al on a site of Si next to Sb on a site of Si", "symbol": "Al_Si–Sb_Si", "method": "The defects' values and the gaps are calculated by DFT, and not measured. The main ones are the hybrid HSE06's, with r²SCAN's beside them where those were obtained. The program is the DFT code, a plane-wave PAW code, at 420 eV, with one mean-value k-point in each supercell. In every functional the cell is held at r²SCAN's lattice, and the host's sites and the distances between them are r²SCAN's. At each charge r²SCAN relaxed many starts in the small cell (sites, bonds made or broken, spins and random moves), and the best of those in the main cell. HSE06 then relaxed the best few at the charges that might be stable, with further starts where a carrier might settle on one atom. In the main cell the lowest states' energies add r²SCAN's change from that k-point to a 2×2×2 mesh. Charged cells have Kumagai and Oba's correction (Phys. Rev. B 89, 195205), by our own code, with the static permittivity. Band edges are the perfect crystal's in the same functional, a hybrid's from a coarse mesh plus r²SCAN's change to a fine one, and they aren't shifted to the measured gap. As a check of the size, r²SCAN's lowest structures were relaxed again in the large cell. There is no spin–orbit coupling, dispersion term or vibrational energy. Each run's spin is collinear and fixed. Open shells with no net spin were tried only on dangling bonds in a covalent crystal, or where some moments had turned over by themselves. Holes on separate anions were mostly tried only with parallel spins, so their net spin is undecided.", "known_error": "Against 60 measured levels of pairs, most of them in Si and none a deep one in an oxide, this method's HSE06 missed by 0.09 eV on average and by at most 0.42, so close levels or spins may be in the wrong order, and 14 of the 60 came out metastable or at or beyond a band's edge. Against 18 measured binding energies HSE06 missed by 0.21 eV on average and by at most 0.74, nearly always binding too strongly. Other functionals' values weren't checked against measurements. Levels in wide-gap oxides and nitrides are probably less sure, since they move with the share of exact exchange. The large cell moved about 95% of r²SCAN's levels and bindings by 0.09 eV or less, though it tends to move a layered host's further. Searching 61 defects again, with three times the random moves, found a lower state in HSE06 for 5 of them, by 0.2 to 0.5 eV, and at 7 of 183 stable charges.", "definitions": "The two parts are nearest neighbours of their kinds of site, and an interstitial lies beside its partner or on an atom beside it. A binding energy is the separate parts' energy less the pair's, so it's positive where they attract. At a fixed charge the parts share it in the cheapest way that their counted states allow, which may leave a hole (h⁺) or an electron (e⁻) to the crystal. At a given Fermi level each has its own stable charge, and electrons come and go at that level. A neutral defect is the lowest of its neutral state and its charged ones with their carriers given to the crystal, at the band's edge or self-trapped. Each charge has the lowest sites, shape and spin that were found for it, so a level may join states on unlike sites. Levels are thermodynamic. Stable charges, structures and unlabelled values are HSE06's. A level at or just beyond an edge is of a localised state, and may lie inside the real gap, above all where HSE06's is too narrow. Another functional's values are for the same charges, from its own valence band, and may lie outside its own gap. They're left out where no such state was obtained in it, or its lowest isn't counted. A state isn't counted if a carrier has over 30% of its weight spread on the far half of the atoms, so shallow, hydrogen-like levels are missing, and such a donor or acceptor shows as charged across the gap. Nor is one in which the host breaks down at an extreme charge, by joining its anions with more holes than the parts bring or by further atoms leaving their sites, though most that have a milder charge's shape do count, as do most pairs with v_O at +2. Such states weren't searched in full. A state's energy is its cell's less the perfect cell's, with its electrons exchanged at the valence band's top and no reservoir for its atoms. Its nearest atoms are in Å from its middle. An atom's moment is the spin in its share of the cell, which can be a neighbour's dangling bond's. A small v is a vacancy.", "notes_with_values_in_HSE06_unless_they_name_another_method": [], "band_gap_eV": {"HSE06": 1.14, "r2SCAN": 0.77}, "binding_energies": {"at_fixed_charge": [{"reaction": "Al_Si(-1) + Sb_Si(+1) → Al_Si–Sb_Si(0)", "binding_eV": {"HSE06": 0.65, "r2SCAN": 0.63, "r2SCAN_in_the_large_cell": 0.64}}], "by_fermi_level_in_HSE06": [{"fermi_level": "the valence band's top", "reaction": "Al_Si(-1) + Sb_Si(+1) → Al_Si–Sb_Si(0)", "binding_eV": {"HSE06": 0.65}}, {"fermi_level": "mid-gap", "reaction": "Al_Si(-1) + Sb_Si(+1) → Al_Si–Sb_Si(0)", "binding_eV": {"HSE06": 0.65}}, {"fermi_level": "the conduction band's bottom", "reaction": "Al_Si(-1) + Sb_Si(+1) → Al_Si–Sb_Si(0)", "binding_eV": {"HSE06": 0.65}}], "between_neutral_defects_in_HSE06": {"binding_eV": {"HSE06": 1.79}, "with_their_carriers_in_the_crystal": ["Al_Si(-1)", "Sb_Si(+1)"]}, "further_apart_in_r2SCAN": {"charge": 0, "about": "Some pairings beyond nearest neighbours, on the nearest pair's kinds of site, each relaxed once at its spin, with no search. A negative energy means that it's bound more strongly.", "pairings": [{"sites_apart_Å": 3.85, "energy_above_the_nearest_pair_eV": {"r2SCAN": 0.33}}, {"sites_apart_Å": 4.52, "energy_above_the_nearest_pair_eV": {"r2SCAN": 0.35}}, {"sites_apart_Å": 5.45, "energy_above_the_nearest_pair_eV": {"r2SCAN": 0.4}}]}}, "stable_charges_in_HSE06": [0], "charge_transition_levels": [], "parts_alone": {"Al_Si": {"stable_charges_in_HSE06": [-1], "charge_transition_levels": []}, "Sb_Si": {"stable_charges_in_HSE06": [1], "charge_transition_levels": []}}, "states": [{"method": "HSE06", "charge": 0, "stable_for_fermi_levels_eV": [0.0, 1.14], "net_spin_μB": 0, "structure": "One Sb lies on a 4-fold site of Si, with 3 Si at 2.54 Å and 1 Al at 2.61 Å. One Al lies on a 4-fold site of Si, with 3 Si at 2.40 Å and 1 Sb at 2.61 Å. Those two atoms are 2.61 Å apart.", "energy_eV": {"HSE06": -5753.206}, "of_which_Kumagai_Oba_correction_eV": 0, "nearest_atoms": ["Sb 0.75 -0.75 0.75", "Al -0.75 0.75 -0.75", "Si -2.04 2.04 0.81", "Si -2.04 -0.81 -2.04", "Si 0.81 2.04 -2.04", "Si 2.22 -2.22 -0.71", "Si 2.22 0.71 2.22", "Si -0.71 -2.22 2.22"]}], "search": {"charges_tried": [-2, -1, 0, 1, 2], "r2SCAN_relaxations_in_the_small_cell": 185, "r2SCAN_relaxations_in_the_main_cell": 5, "HSE06_relaxations": 1}, "host_crystal": {"lattice": "relaxed in r²SCAN", "primitive_cell_Å": ["0.0000 2.7221 -2.7221", "-2.7221 -2.7221 0.0000", "0.0000 2.7221 2.7221"], "atoms_Å": ["Si -2.0415 0.6805 -2.0416", "Si -0.6805 2.0416 2.0416"], "static_permittivity_in_r2SCAN_xx_yy_zz": [11.7, 11.7, 11.7], "supercells": {"small": {"atoms": 64, "nearest_image_Å": 10.9}, "main": {"atoms": 216, "nearest_image_Å": 16.3, "matrix": [[-3, -6, -3], [-3, 0, 3], [-3, 0, -3]], "k_point": [0.23, -0.23, -0.25]}, "large": {"atoms": 512, "nearest_image_Å": 21.8}}}, "run_times": ["search of many r²SCAN relaxations, four at a time, in the small cell, 9 runs (64 atoms): 233 to 1,548 s each on 16 vCPUs (AMD EPYC).", "r²SCAN relaxation, in the main cell, 9 runs: 70 to 216 s each on 8 vCPUs (AMD EPYC, Intel Xeon).", "HSE06 band edges, in the primitive cell (2 atoms): 7 s on 32 vCPUs (AMD EPYC).", "r²SCAN band edges, in the primitive cell, 2 runs (2 atoms): 6 to 14 s each on 32 vCPUs (AMD EPYC).", "HSE06 relaxation, in the main cell, 2 runs: 7 to 9 s each on one H100.", "r²SCAN single point, in the main cell on 2×2×2 k-points, 6 runs: 87 to 145 s each on 16 vCPUs (AMD EPYC).", "r²SCAN single point, in the main cell: 68 s on 8 vCPUs (AMD EPYC).", "r²SCAN relaxation, in the large cell: 113 s on 32 vCPUs (AMD EPYC).", "r²SCAN relaxation, in the large cell: 10 s on one H100."]}